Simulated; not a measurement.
{"formula": "Ga2AmCl8", "space_group": "P2/c", "property": "magnetic ground state among collinear orders", "method": {"name": "r²SCAN+rVV10", "program": "dft", "known_error": "On compounds of Ce, Yb and the actinides in our tests, it told rightly whether a magnet has a net moment or is an antiferromagnet in 29 of 41, and gave moments to 30 of 43 that have no magnetic order."}, "notes": ["The moments are spins alone, and a site's is that within a sphere whose radius is about 0.4 of its atom's shortest bond.", "The values with spin–orbit coupling rest on a further run, with no atom moved and the spins started along c. All the others leave it out.", "Nearly all the compounds of Am from which the hull is built are copies of like elements' compounds, so a missing competing phase is likelier than usual.", "A partly filled 5f shell has several states in r²SCAN, and a calculation can end in one that is up to 0.1 eV per atom above the lowest, with another gap and another ranking of the magnetic orders. In our tests against measurement, r²SCAN bound trivalent americium too weakly, by about 0.8 eV for each Am atom, and tetravalent by 0.4. So it can make americium divalent where it really isn't.", "The moments on americium are the spins alone, without the orbital moment. In trivalent americium, the usual kind, the orbital moment cancels the spin, so americium may really have no moment.", "r²SCAN puts the filled 5f levels of americium too high and the empty ones too low, so the real gap may be much wider than r²SCAN's, as it was by 1.5 to 2 eV in our tests of three dioxides.", "The ground state's two gaps alone don't show whether spin–orbit coupling has inverted the bands.", "With spin–orbit coupling a gap in r²SCAN+rVV10 is usually too narrow, unless the bands are inverted, so it needn't be nearer the real one than the gap without."], "caution": "Some of these results are doubtful; see the notes after them.", "values": {"magnetic_order": "ferromagnetic", "kind_of_order_is_decided_in_this_method": false, "net_moment_μB_per_formula_unit": 7.0, "magnetisation_T": 0.28, "site_moments_μB": {"Am": 6.6}, "with_spin_orbit": {"sizes_of_spin_moments_μB": {"Am": 6.43}, "net_spin_moment_μB_per_formula_unit": 6.87}, "without_it_on_the_same_k_points": {"sizes_of_spin_moments_μB": {"Am": 6.6}, "net_spin_moment_μB_per_formula_unit": 7.0}, "list_of_orders": [{"order": "parallel spins", "energy_meV_per_magnetic_atom": 0}, {"order": "spins opposed in all of the Am–Am pairs at 6.64 Å, none at 6.87 Å and none at 6.94 Å", "energy_meV_per_magnetic_atom": 0.1}, {"order": "spins opposed in none of the Am–Am pairs at 6.64 Å, half at 6.87 Å and none at 6.94 Å", "energy_meV_per_magnetic_atom": 0.2}, {"order": "spins opposed in all of the Am–Am pairs at 6.64 Å, all at 6.87 Å and all at 6.94 Å", "energy_meV_per_magnetic_atom": 0.2}]}, "structure": {"cell": {"a": 6.645, "b": 6.943, "c": 12.853, "beta": 92.35}, "sites": [["Ga", "4g", 0.1785, 0.2474, 0.4128], ["Am", "2e", 0, 0.6752, 0.25], ["Cl", "4g", 0.1323, 0.3385, 0.1215], ["Cl", "4g", 0.2686, 0.0045, 0.8238], ["Cl", "4g", 0.2273, 0.1644, 0.5761], ["Cl", "4g", 0.352, 0.5023, 0.3697]], "relaxed_in": "r²SCAN+rVV10", "starting_structure": "a guess, made by putting other elements into another crystal's structure, with its cell estimated from like compounds, by learned potentials and a fit to DFT's volumes"}, "ground_state": {"method": "r²SCAN+rVV10", "program": "dft", "energy_above_hull_meV_per_atom": 0}, "notes_on_the_results": {"notes": ["By their coarse meshes of k-points, the list's energies can be several meV off.", "The lowest orders that were compared lie within 1 meV per magnetic atom of each other, so in this method the crystal would order only below about 10 K, if at all, unless other pairs of spins couple more strongly.", "The crystal's relaxation moved far from the starting structure.", "The magnetic order is undecided, since the lowest states are too close to rank with confidence. One of them has opposed spins and no net moment, and the values are for another.", "This is the lowest state found from 17 collinear starts. The list's distances and energies, per Am, are from rougher runs with fewer k-points, on the structure relaxed from parallel spins. With the full k-points, and relaxed only where that promised a gain, the best other state lies 0.1 meV per Am higher. The gap depends on the order: in r²SCAN+rVV10 and on the same k-points, another state, with opposed spins and no net moment, has a gap that is 0.07 eV wider. The list leaves out further states, from +0.2 up."]}}